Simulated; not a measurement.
{"formula": "Co3Al2Si3O12", "space_group": "Ia-3d", "property": "effective masses", "method": {"name": "r²SCAN+U without spin–orbit coupling or phonons, as the bare bands' conductivity masses, averaged over each edge's carriers at 300 K", "program": "The DFT code and BoltzTraP2 26.3.1"}, "notes": ["The distance to the next band is the least at one k-point, among the states within 0.1 eV of the edge.", "The moments are held in their order, which a real crystal may have lost at 300 K. Another order, even of nearly the same energy, can halve or double a heavy mass.", "Values are capped at 50 mₑ. A heavier mass is only rough, and the interpolation's noise can make it far too light.", "These masses can depend strongly on the U, and with the same U two codes differed by a quarter in one of our tests. Real carriers in such a crystal may hop as small polarons, which are left out.", "The remaining notes are on the crystal's structure and ground state.", "In our tests on oxides, the gap in r²SCAN with a U missed measured ones by 0.5 eV on average, and was about as often too wide as too narrow.", "r²SCAN+U can choose the wrong magnetic order, or give one to a crystal that really has none."], "caution": "Some of these results are doubtful; see the notes after them.", "structure": {"cell": {"a": 11.456}, "sites": [["Co", "24c", 0.125, 0, 0.25], ["Al", "16a", 0, 0, 0], ["Si", "24d", 0.375, 0, 0.25], ["O", "96h", 0.0339, 0.0514, 0.6528]], "relaxed_in": "r²SCAN+U (U = 2.3 eV on Co)", "starting_structure": "a measured one from the Crystallography Open Database"}, "values": {"electron_mass_mₑ": "over 50", "electron_density_of_states_mass_mₑ": 32, "effective_density_of_conduction_states_at_300_K_per_cm3": 4.5e+21, "conduction_bottom_at": "N", "distance_to_the_next_conduction_band_of_its_spin_eV": 0.0, "hole_mass_mₑ": 2.1, "hole_density_of_states_mass_mₑ": 2.0, "effective_density_of_valence_states_at_300_K_per_cm3": 7.1e+19, "valence_top_at": "H", "distance_to_the_next_valence_band_of_its_spin_eV": 0.32}, "ground_state": {"method": "r²SCAN+U", "program": "dft", "energy_above_hull_meV_per_atom": 13, "magnetic_order": "antiferromagnetic"}, "notes_on_the_results": {"notes": ["The conduction band comes within 0.02 eV of its bottom at H too.", "Electrons, whose edge lies at N: 80 mₑ in all directions. Their band comes within 0.02 eV of that edge at H, where the gap counts as direct. Their density-of-states mass, with all bands and valleys, is 31.9 mₑ. At the edge's own wavevector, the next band of its spin lies 0.01 eV higher. Among the states within 0.1 eV of the edge, that vertical distance falls to zero."], "on_the_method": {"known_error": "We have no test on magnets or on bands as narrow as its electrons', whose masses depend strongly on the functional and the U, and whose real carriers often hop as small polarons."}}, "run_times": {"this_property": ["r²SCAN+U single point with band energies, 9 runs (80 atoms, 4×4×4 k-mesh, spin-polarised): from 42 s (bands at 1 k-point) to 7.2 min (bands at 108 k-points) on 16 vCPUs (AMD EPYC), summing to 43 min.", "BoltzTraP2, band interpolation and Boltzmann transport (80 atoms, 44 bands, 47 irreducible k-points): 6 s on 4 vCPUs (Intel Xeon).", "Together these used 12 vCPU-hours."]}}